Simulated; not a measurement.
{"formula": "ZnO", "crystal": "ZnO", "space_group": "P6_3mc", "property": "how much a point defect lowers the lattice thermal conductivity", "of": {"defect": "Rh on Zn's site", "site": "2b (0.3333, 0.6667, -0.0003)", "charge": 0, "unpaired_electrons": 3, "guest's_distance_from_that_site_in_r²SCAN_Å": 0.01, "masses_amu": {"Rh": 102.9, "Zn": 65.4}, "1e20_per_cm3_as_percent_of_the_atoms": 0.12}, "series": ["Defects on Zn's site in ZnO, at a charge of 0, as scatterers of heat", "Rh on Zn's site in ZnO, at each charge, as a scatterer of heat", "Rh on Zn's site in different crystals, at a charge of 0, as a scatterer of heat"], "method": {"programs": "VASP 6.6.1 for the forces, phono3py 4.13 for three-phonon scattering and the Boltzmann equation, FourPhonon 1.3 for four-phonon scattering, and our own scripts for the sum over the three lowest branches, isotope scattering (by Tamura's formula), relaxations, force constants and T-matrix", "steps": ["The defect's spin and starting structure were taken from a separate search of ours in VASP, among several structures. By that search's energies in r²SCAN, set against HSE06's band edges, this is its stable charge for Fermi levels from 1.52 to 2.54 eV above the valence-band top, in a gap of 2.54 eV.", "It was relaxed in r²SCAN in supercells of 72 and 192 sites, and from r²SCAN's structure in HSE06 and in PBEsol in 72, each at that method's own lattice constants, with its spin held. Since one k-point can distort a defect in the small supercell, r²SCAN relaxed it there with 3 symmetric ones, and the force that one alone then leaves was taken out of the other two methods' relaxations. Its distances and stretching constants are given for the large supercell in r²SCAN, and for the small one in the other two. ", "In each of those, force constants were calculated for the guest and its first neighbours, and for any far-moved or spin-bearing atoms and their neighbours, by moves of ±0.02 Å, with symmetry used for equivalent atoms. In r²SCAN's small supercell that was done for the nearest 18 atoms, out to about the second neighbours, and every method takes the outer ones' part from there. HSE06 and PBEsol take the change from the small supercell to the large one from r²SCAN. Further out, to about 9 Å, the change in the force constants comes from the defect's strain and the pure crystal's third-order constants.", "Each phonon's rate of scattering is the T-matrix's, which holds to all orders for one defect in an endless crystal (after Mingo and others, 2010). It's averaged over the defect's orientations, multiplied by the concentration, and added to the phonon's other rates. A rate that is given for a frequency is a weighted mean over the phonons within about 12% of it, each scaled to it as the fourth power (or within about 20% and as the square, for the pure crystal's). So near a sharp resonance it can be far from the rate at that very frequency. Mass and bonds interfere, so their separate parts don't add up to the whole. A resonance here is a frequency at which one scattering channel's phase shift rises through an odd multiple of π/2, where that channel scatters as strongly as it can. It may be sharp or very broad, and is counted only if the shift goes on by at least 0.1π before it falls back. The shifts are found with the crystal's spectrum smoothed over about 0.2% of its highest frequency, so a resonance that needs a sharper feature of that spectrum, such as a flat band's edge, isn't counted. In 200 tests on coarser grids of frequencies and wavevectors, 96% gave the same result within 3%. In the others the lowest resonance moved by up to 60%, or was found on only one grid.", "The pure crystal was relaxed in each method, at 0 K and with no thermal expansion. HSE06's was relaxed in r²SCAN with the hybrid's change in the forces and stress added, as found in a supercell of 72 atoms.", "Its harmonic force constants come from moving each atom by ±0.02 Å, in r²SCAN in a supercell of 192 atoms. HSE06's and PBEsol's are those, plus the method's own difference from r²SCAN in 72 atoms. Each supercell has one k-point, away from Γ, and a cutoff of 420 eV. The dipoles' long-range part has VASP's Born charges in PBEsol, and the electronic permittivity in r²SCAN from our DFT code. It's multiplied by 1.09 in HSE06 and 0.88 in PBEsol, as fitted to their distant force constants.", "Its third- and fourth-order constants were fitted to the forces in small, randomly shaken supercells, in r²SCAN and in PBEsol. HSE06 has no fit of its own. It takes r²SCAN's, with the third order multiplied by 0.94, the ratio of the two methods' cubic forces in one shaken supercell.", "The conductivity is the lattice's alone, with three-phonon, four-phonon and natural isotope scattering, and is a mean over directions unless one is named. Relaxation times were summed over a mesh of 10,625 wavevectors, except in the three lowest branches, which our own script summed over 6,000 distinct ones that crowd towards Γ. There the three- and four-phonon rates are interpolated, with the three-phonon ones near Γ calculated on meshes two and four times as fine. For longer waves than were calculated, both are taken to fall as the square of the frequency. What the full solution of the Boltzmann equation adds to the relaxation times' result was taken from a mesh of 2,025 wavevectors, and the tunnelling between branches was added."], "known_error": "This method missed our pass mark against measurements at 300 K. For 11 impurities that give few free carriers, r²SCAN's added thermal resistivity is typically off by a factor of 1.6, either way, where the mark was 1.5. The worst three are off by 2.5 to 3, and the conductivity itself typically by 22%. Of 21 pairs of their samples that differ clearly, 15 are in the right order. A twelfth impurity gave no result. No oxide is in that check. The change in the force constants is cut off beyond the nearest atoms, in every method alike. Against r²SCAN's own forces for a frozen sound wave, on ten dopants, that put the bonds' part of the scattering off by about 10% in the middle of the acoustic band, and by a typical factor of 1.5 (2.7 at worst) at the lowest frequencies tested, either way. Against published calculations of 12 defects, r²SCAN's added resistivity is within 40% for nine. For three shallow dopants it's about two to four times smaller than theirs, which we haven't explained."}, "results": {"r²SCAN": {"mean_conductivity_at_300_K_W_per_m_K": {"pure": 45.6, "1e17 per cm³": 45.5, "1e18 per cm³": 44.9, "1e19 per cm³": 41.0, "1e20 per cm³": 29.0, "1e21 per cm³": 13.2}, "defects_per_cm3_that_lower_it_by": {"a tenth": 9.8e+18, "half": 2.4e+20}, "with_1e20_defects_per_cm3": {"fall_at_300_K_percent": 36, "added_thermal_resistivity_at_300_K_m_K_per_kW": 13, "conductivity_at_300_K_with_part_of_the_scattering_W_per_m_K": {"the change of mass alone": 41.1, "the change of the bonds alone": 31.8}, "other_conductivities_W_per_m_K": {"across c, at 300 K": {"pure": 44.1, "with_defects": 27.8}, "along c, at 300 K": {"pure": 48.6, "with_defects": 31.4}, "at 200 K": {"pure": 77.9, "with_defects": 41.5}, "at 400 K": {"pure": 31.5, "with_defects": 22.1}, "at 600 K": {"pure": 18.9, "with_defects": 14.7}, "with boundaries that limit free paths to 20 nm, at 300 K": {"pure": 11.0, "with_defects": 9.48}, "with boundaries that limit free paths to 100 nm, at 300 K": {"pure": 22.2, "with_defects": 16.5}, "with boundaries that limit free paths to 1000 nm, at 300 K": {"pure": 36.3, "with_defects": 23.4}}, "below_which_half_of_the_heat_is_carried_by_relaxation_times_at_300_K": {"frequency_THz": {"pure": 2.4}, "free_path_nm": {"pure": 98}}, "mean_scattering_rates_of_phonons_at_300_K_per_ns": {"1.5 THz": {"by_the_defects": 32, "by_their_mass_alone": 0.42, "by_their_bonds_alone": 6.3, "in_the_pure_crystal": 14}, "2 THz": {"by_the_defects": 120, "by_their_mass_alone": 2.0, "by_their_bonds_alone": 93, "in_the_pure_crystal": 22}, "3 THz": {"by_the_defects": 36, "by_their_mass_alone": 15, "by_their_bonds_alone": 37, "in_the_pure_crystal": 72}, "4 THz": {"by_the_defects": 39, "by_their_mass_alone": 12, "by_their_bonds_alone": 36, "in_the_pure_crystal": 120}}}, "lowest_resonance": {"frequency_THz": 1.8}, "the_guest's_neighbours": [{"to": "3 O", "distance_Å": 2.13, "stretching_constant_eV_per_Å2": 5.9}, {"to": "1 O", "distance_Å": 2.15, "stretching_constant_eV_per_Å2": 5.3}], "Zn's_neighbours_in_the_pure_crystal": [{"to": "3 O", "distance_Å": 1.97, "stretching_constant_eV_per_Å2": 6.0}, {"to": "1 O", "distance_Å": 1.98, "stretching_constant_eV_per_Å2": 5.6}], "principal_stiffnesses_against_moving_that_atom_alone_eV_per_Å2": {"Rh": [8.0, 8.6, 8.6], "Zn in the pure crystal": [10.8, 11.5, 11.5]}}, "HSE06": {"mean_conductivity_at_300_K_W_per_m_K": {"pure": 51.5, "1e17 per cm³": 51.5, "1e18 per cm³": 51.0, "1e19 per cm³": 47.1, "1e20 per cm³": 34.3, "1e21 per cm³": 16.8}, "defects_per_cm3_that_lower_it_by": {"a tenth": 1.2e+19, "half": 3e+20}, "with_1e20_defects_per_cm3": {"fall_at_300_K_percent": 33, "added_thermal_resistivity_at_300_K_m_K_per_kW": 9.7, "conductivity_at_300_K_with_part_of_the_scattering_W_per_m_K": {"the change of mass alone": 46.3, "the change of the bonds alone": 39.9}, "other_conductivities_W_per_m_K": {"across c, at 300 K": {"pure": 50.4, "with_defects": 33.5}, "along c, at 300 K": {"pure": 53.7, "with_defects": 35.9}, "at 200 K": {"pure": 88.8, "with_defects": 50.9}, "at 400 K": {"pure": 35.4, "with_defects": 25.7}, "at 600 K": {"pure": 21.1, "with_defects": 16.8}, "with boundaries that limit free paths to 20 nm, at 300 K": {"pure": 11.0, "with_defects": 9.56}, "with boundaries that limit free paths to 100 nm, at 300 K": {"pure": 22.6, "with_defects": 17.0}, "with boundaries that limit free paths to 1000 nm, at 300 K": {"pure": 39.1, "with_defects": 25.9}}, "below_which_half_of_the_heat_is_carried_by_relaxation_times_at_300_K": {"frequency_THz": {"pure": 2.3}, "free_path_nm": {"pure": 140}}, "mean_scattering_rates_of_phonons_at_300_K_per_ns": {"1.5 THz": {"by_the_defects": 5.7, "by_their_mass_alone": 0.36, "by_their_bonds_alone": 1.8, "in_the_pure_crystal": 11}, "2 THz": {"by_the_defects": 96, "by_their_mass_alone": 1.6, "by_their_bonds_alone": 12, "in_the_pure_crystal": 18}, "3 THz": {"by_the_defects": 34, "by_their_mass_alone": 18, "by_their_bonds_alone": 39, "in_the_pure_crystal": 66}, "4 THz": {"by_the_defects": 36, "by_their_mass_alone": 14, "by_their_bonds_alone": 31, "in_the_pure_crystal": 130}}}, "lowest_resonance": {"frequency_THz": 2.1}, "the_guest's_neighbours": [{"to": "3 O", "distance_Å": 2.12, "stretching_constant_eV_per_Å2": 6.3}, {"to": "1 O", "distance_Å": 2.14, "stretching_constant_eV_per_Å2": 5.5}], "Zn's_neighbours_in_the_pure_crystal": [{"to": "3 O", "distance_Å": 1.98, "stretching_constant_eV_per_Å2": 5.6}, {"to": "1 O", "distance_Å": 1.99, "stretching_constant_eV_per_Å2": 5.2}], "principal_stiffnesses_against_moving_that_atom_alone_eV_per_Å2": {"Rh": [8.7, 9.8, 9.8], "Zn in the pure crystal": [10.6, 11.4, 11.4]}}, "PBEsol": {"mean_conductivity_at_300_K_W_per_m_K": {"pure": 44.0, "1e17 per cm³": 43.9, "1e18 per cm³": 43.0, "1e19 per cm³": 38.6, "1e20 per cm³": 26.6, "1e21 per cm³": 11.2}, "defects_per_cm3_that_lower_it_by": {"a tenth": 7.5e+18, "half": 1.9e+20}, "with_1e20_defects_per_cm3": {"fall_at_300_K_percent": 40, "added_thermal_resistivity_at_300_K_m_K_per_kW": 15, "conductivity_at_300_K_with_part_of_the_scattering_W_per_m_K": {"the change of mass alone": 39.7, "the change of the bonds alone": 27.3}, "other_conductivities_W_per_m_K": {"across c, at 300 K": {"pure": 42.8, "with_defects": 25.5}, "along c, at 300 K": {"pure": 46.3, "with_defects": 28.7}, "at 200 K": {"pure": 75.2, "with_defects": 37.1}, "at 400 K": {"pure": 30.4, "with_defects": 20.4}, "at 600 K": {"pure": 17.9, "with_defects": 13.6}, "with boundaries that limit free paths to 20 nm, at 300 K": {"pure": 10.4, "with_defects": 8.91}, "with boundaries that limit free paths to 100 nm, at 300 K": {"pure": 20.8, "with_defects": 15.5}, "with boundaries that limit free paths to 1000 nm, at 300 K": {"pure": 34.5, "with_defects": 21.7}}, "below_which_half_of_the_heat_is_carried_by_relaxation_times_at_300_K": {"frequency_THz": {"pure": 2.2}, "free_path_nm": {"pure": 110}}, "mean_scattering_rates_of_phonons_at_300_K_per_ns": {"1.5 THz": {"by_the_defects": 140, "by_their_mass_alone": 0.46, "by_their_bonds_alone": 170, "in_the_pure_crystal": 13}, "2 THz": {"by_the_defects": 27, "by_their_mass_alone": 2.3, "by_their_bonds_alone": 51, "in_the_pure_crystal": 22}, "3 THz": {"by_the_defects": 41, "by_their_mass_alone": 14, "by_their_bonds_alone": 41, "in_the_pure_crystal": 77}, "4 THz": {"by_the_defects": 43, "by_their_mass_alone": 10, "by_their_bonds_alone": 41, "in_the_pure_crystal": 120}}}, "lowest_resonance": {"frequency_THz": 1.3}, "the_guest's_neighbours": [{"to": "4 O", "distance_Å": 2.11, "stretching_constant_eV_per_Å2": 5.7}], "Zn's_neighbours_in_the_pure_crystal": [{"to": "4 O", "distance_Å": 1.97, "stretching_constant_eV_per_Å2": 5.6}], "principal_stiffnesses_against_moving_that_atom_alone_eV_per_Å2": {"Rh": [7.4, 7.5, 7.5], "Zn in the pure crystal": [10.4, 10.9, 10.9]}}}, "agreement": "At 300 K, 1e20 of these defects per cm³ lower the mean conductivity by 36% in r²SCAN, 33% in HSE06 and 40% in PBEsol. So the methods roughly agree on the added resistivity, whose largest value is 1.53 times the smallest. Beside that of the Zn that it replaces, the guest's mean stiffness is 25% lower in r²SCAN, 15% lower in HSE06 and 31% lower in PBEsol. In every method the change of the bonds alone scatters more than that of mass. The lowest resonance is at 1.8 THz in r²SCAN, 2.1 THz in HSE06 and 1.3 THz in PBEsol.", "structure": {"host": {"cell_in_Å": {"r²SCAN": {"a": 3.241, "c": 5.22}, "HSE06": {"a": 3.255, "c": 5.244}, "PBEsol": {"a": 3.236, "c": 5.225}}, "sites_in_r²SCAN": [["Zn", "2b", 0.3333, 0.6667, -0.0003], ["O", "2b", 0.3333, 0.6667, 0.3793]], "starting_structure": "a measured one from the Crystallography Open Database"}, "the_guest's_place_in_r²SCAN_as_fractions_of_the_cell": [0.334, 0.667, 0.998], "nearby_atoms_in_r²SCAN_in_Å_from_the_guest_with_x_along_a_and_y_in_the_plane_of_a_and_b": [["Rh", 0.0, 0.0, 0.0], ["O", 1.75, -1.01, -0.67], ["O", 0.0, 2.02, -0.67], ["O", -1.75, -1.01, -0.67], ["O", 0.0, 0.0, 2.15], ["O", 0.0, 0.0, -3.22], ["Zn", 1.64, -0.94, -2.64], ["Zn", 0.0, 1.89, -2.64], ["Zn", -1.64, -0.94, -2.64], ["Zn", 1.64, -0.95, 2.65], ["Zn", 0.0, 1.9, 2.65], ["Zn", -1.64, -0.95, 2.65], ["Zn", -1.64, 2.83, 0.02], ["Zn", 1.63, -2.84, 0.02], ["Zn", 3.27, 0.01, 0.02], ["Zn", 1.64, 2.83, 0.02], ["Zn", -3.27, 0.01, 0.02], ["Zn", -1.63, -2.84, 0.02]]}, "notes": {"on all the methods": ["These values are for this defect alone, spread at random, with no clusters or precipitates. The higher concentrations may be far more than the crystal can dissolve.", "Scattering by the defect's spin, or by its hopping between equivalent distortions, is left out.", "Spin–orbit coupling is left out.", "In r²SCAN, the added resistivity at 1e20 per cm³ changes by 4% without the finest mesh of wavevectors, by relaxation times, and by 0.39% if the second neighbours' own force constants come from the strain alone.", "The pure crystal's own force constants and scattering rates were calculated once beforehand, in 715 core-hours, which the runs below leave out."], "on PBEsol": ["Left free, it lost some of the symmetry of r²SCAN's structure in the small supercell, but gained under 1 meV by that. The single k-point lacks that symmetry too and is the likely cause, so it was relaxed again with the symmetry held, and that is the structure used."]}, "run_times": ["r²SCAN relaxation in VASP, 3 runs (72 to 192 atoms): 1,047 to 5,728 s each on 32 vCPUs (AMD EPYC).", "r²SCAN relaxation in VASP (72 atoms): 433 s on 16 vCPUs (AMD EPYC).", "r²SCAN force constants in VASP, 7 runs (72 atoms): 1,064 to 2,099 s each on 16 vCPUs (AMD EPYC, Intel Xeon).", "the change in the force constants, and the supercell's stability, 8 runs: 1 to 2 s each on 4 vCPUs (AMD EPYC, Intel Xeon).", "r²SCAN force constants in VASP, 3 runs (192 atoms): 5,375 to 14,797 s each on 32 vCPUs (AMD EPYC, Intel Xeon).", "the T-matrix, and the Boltzmann equation in phono3py, 3 runs: 188 to 203 s each on 16 vCPUs (Intel Xeon).", "the scattering's phase shifts, for any resonances, 3 runs: 53 to 80 s each on 16 vCPUs (AMD EPYC, Intel Xeon).", "HSE06 relaxation in VASP (72 atoms): 1,882 s on 32 vCPUs (AMD EPYC).", "HSE06 single point, with the orbitals' phases, in VASP (72 atoms): 494 s on 32 vCPUs (AMD EPYC).", "HSE06 force constants in VASP, 3 runs (72 atoms): 3,970 to 4,631 s each on 32 vCPUs (AMD EPYC).", "PBEsol relaxation in VASP, 2 runs (72 atoms): 698 to 763 s each on 16 vCPUs (Intel Xeon).", "PBEsol force constants in VASP (72 atoms): 1,483 s on 16 vCPUs (Intel Xeon)."]}